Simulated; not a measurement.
{"formula": "KPuSn2Cl8", "space_group": "P-1", "property": "Mössbauer parameters", "of": {"nucleus": "119Sn"}, "method": {"name": "r²SCAN", "program": "dft", "known_error": "In our tests its isomer shifts missed 27 measured ones by 0.12 mm/s on average, and its splittings were typically a quarter off, and too large for tin(II)."}, "notes": ["The parameters are for atoms at rest. Velocities are for the γ ray of 23.87 keV. They are calculated without the U, on the structure and in the magnetic order that r²SCAN+U gave. The splitting has the sign of eQVzz, for the excited level's tabulated quadrupole moment Q of −132 mb (Stone, IAEA, INDC(NDS)-0833, 2021).", "The hyperfine field rests on the calculated magnetic order, leaves out its orbital and dipolar parts, and isn't given as a value. At Sb in Pd₂MnSb it was 15% too large (Phys. Rev. C 13, OSTI 7362589).", "The isomer shift is against CaSnO₃ or SnO₂, from the density at the nucleus by a straight line that is fitted to the measured shifts of 27 sites. How well it ranks similar crystals hasn't been tested.", "Spin–orbit coupling is left out, which can move the gradients at and beside Pu and Sn. In our tests it moved some heavy elements' by next to nothing, and Bi's in Bi₂Se₃ by over half.", "The gradients are those of the magnetic state, whose order, uneven filling of the orbitals or slight distortion can give a site a gradient or an asymmetry that the structure's symmetry forbids.", "The remaining notes are on the crystal's structure and ground state.", "With spin–orbit coupling a gap in r²SCAN+U is usually too narrow, so it needn't be nearer the real one than the gap without.", "r²SCAN+U can choose the wrong magnetic order, or give one to a crystal that really has none."], "caution": "The crystal's structure or ground state is in some doubt; see the notes after the results.", "values": {"sites": {"Sn": {"isomer_shift_mm_per_s": 3.98, "quadrupole_splitting_mm_per_s": 1.2, "Vzz_1e21_V_per_m2": -14.5, "asymmetry": 0.14, "Vzz_axis": "at 17° to its shortest bond (to Cl)", "contact_hyperfine_field_T": null}}}, "structure": {"cell": {"a": 6.201, "b": 6.797, "c": 9.148, "alpha": 87.06, "beta": 88.55, "gamma": 89.04}, "sites": [["K", "1a", 0, 0, 0], ["Pu", "1b", 0, 0, 0.5], ["Sn", "2i", 0.5109, 0.4923, 0.2459], ["Cl", "2i", 0.2149, 0.8148, 0.2789], ["Cl", "2i", 0.2508, 0.3297, 0.4564], ["Cl", "2i", 0.2666, 0.877, 0.7225], ["Cl", "2i", 0.2698, 0.3654, 0.0552]], "relaxed_in": "r²SCAN+U (U = 1 eV on Pu)", "starting_structure": "a calculated one from the Alexandria database"}, "ground_state": {"method": "r²SCAN+U", "program": "dft", "energy_above_hull_meV_per_atom": 41, "magnetic_order": "ferromagnetic", "kind_of_order_is_decided_in_this_method": false}, "notes_on_the_results": {"notes": ["At Sn the calculation gives a contact hyperfine field of −3.3 T, counted as positive along the crystal's net spin moment.", "By Löwdin's projections, Sn's valence shell holds 1.90 s and 1.33 p electrons, of which the p orbital along the axis of Vzz holds 0.51 electrons, and the two across it 0.41 each on average. These counts move charge from anions to cations, so they compare only between sites with like neighbours, and to about 0.03 electron. In our tests an imbalance of under 0.2 electron followed the gradient poorly. In a few test crystals an s electron was worth about +3.6 mm/s of shift, and a p electron −0.4.", "The remaining notes are on the crystal's structure and ground state.", "The ground state's moments on plutonium are the spins alone, without the orbital moments that spin–orbit coupling brings. The real moments on plutonium, and their order, may be quite different, or they may vanish.", "The magnetic order is undecided, since the lowest states are too close to rank with confidence.", "The electrons with a U may settle in several states, and this is the lowest that a search found in this cell."]}, "run_times": {"this_property": ["r²SCAN single point (12 atoms, 24 k-points, spin-polarised): 1.8 min on 4 vCPUs (Intel Xeon).", "r²SCAN single point, 2 runs (12 atoms, 96 k-points, spin-polarised): 60 to 78 s each on 16 vCPUs (Intel Xeon).", "r²SCAN single point with electric field gradients (12 atoms, 96 k-points, spin-polarised): 61 s on 16 vCPUs (Intel Xeon).", "Together these used 60 vCPU-minutes."]}}